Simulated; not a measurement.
{"formula": "CuGaSeS", "space_group": "I2_12_12_1", "property": "orbital make-up of the electronic states", "method": {"name": "r²SCAN, with Löwdin's projections of the states", "program": "our DFT code", "known_error": "In our tests on 61 crystals, our DFT code and VASP agreed within 0.05 eV on a centre and 1 point on a share nine times in ten, but another choice of orbitals often changes a share by 10 to 60% of itself, and typically moves a centre by 0.1 eV, or by 0.3 for an early metal's d and 0.7 for a metal's p."}, "notes": ["Our DFT code projects the states on free atoms' orbitals, made orthogonal by Löwdin's method, and our own script averages over energy, so counts and shares are approximate.", "A shell's centre is the mean energy of the middle 80% of its filled states, over all its element's atoms, and its marks are the means around their 10% and 90% points. Its count includes its share of the bonds, so a formally empty shell has one too.", "The shares of the highest filled and the lowest empty state are means over any states that are degenerate with them. Those within 0.3 eV can differ, since a flatter band nearby can outweigh that state.", "These states are calculated without spin–orbit coupling, which would split Se 4p.", "The remaining notes are on the crystal's structure and ground state.", "r²SCAN puts Cu's and Ag's filled d levels too high, so such a compound's gap is typically 0.6 to 1.1 eV too narrow, and can close."], "caution": "Some of these results are doubtful; see the notes after them.", "values": {"filled_shells": {"Cu 3d": {"electrons_per_atom": 9.8, "centre_eV": -1.84, "lower_mark_eV": -3.8, "upper_mark_eV": -0.8}, "Ga 4s": {"electrons_per_atom": 1.0, "centre_eV": -8.23, "lower_mark_eV": -14.6, "upper_mark_eV": -3.9}, "Ga 4p": {"electrons_per_atom": 1.7, "centre_eV": null, "lower_mark_eV": null, "upper_mark_eV": -2.2}, "Se 4p": {"electrons_per_atom": 4.6, "centre_eV": -3.8, "lower_mark_eV": -6.5, "upper_mark_eV": -0.9}, "S 3p": {"electrons_per_atom": 4.7, "centre_eV": -4.39, "lower_mark_eV": -6.9, "upper_mark_eV": -1.4}}, "shares_within_0.3_eV_of_the_valence_band_top_percent": {"Cu 3d": 49, "Se 4p": 25, "S 3p": 22, "Ga 4p": 2, "the rest": 3}, "shares_within_0.3_eV_of_the_conduction_band_bottom_percent": {"Ga 4s": 30, "Se 4p": 10, "S 3p": 9, "Cu 3d": 3, "Ga 4p": 1, "the rest": 46}, "shares_of_the_highest_filled_state_percent": {"Cu 3d": 47, "S 3p": 28, "Se 4p": 23, "the rest": 2}, "shares_of_the_lowest_empty_state_percent": {"Ga 4s": 33, "Se 4p": 6, "S 3p": 5, "Cu 3d": 1, "Ga 4p": 1, "the rest": 54}}, "structure": {"cell": {"a": 5.437, "b": 5.476, "c": 10.821}, "sites": [["Cu", "4c", 0, 0.25, 0.11], ["Ga", "4c", 0, 0.25, 0.6216], ["Se", "4a", 0.7593, 0, 0.25], ["S", "4b", 0.25, 0.9949, 0]], "relaxed_in": "r²SCAN", "starting_structure": "a calculated one from the Materials Project"}, "ground_state": {"method": "r²SCAN", "program": "our DFT code", "energy_above_hull_meV_per_atom": 8, "magnetic_order": "none"}, "notes_on_the_results": {"notes": ["Part of Ga 4p lies far down, among the s bands, which pull its lower mark down to −14.1 eV, and can pull its centre too, which comes out at −6.88 eV, so neither is given as a value.", "Energies are from the valence-band top, and states are counted down to −12 eV, or −17 for Ga 4s, Ga 4p, Se 4p and S 3p. A shell may have gaps between its marks, so its centre is a mean and needn't be a level. Weight in a distant band can pull a mark far out, and the centre too.", "The rest of the states lies in shells that aren't named, such as most elements' outer s, or in no orbital, as between the atoms. At the conduction-band bottom it is so large that the named shells are a poor description. Most metals' empty p shells aren't projected on, so their neighbours' counts and shares take in part of that weight."]}, "run_times": {"this_property": ["Our DFT code, r²SCAN single point with density of states (8 atoms, 6×6×6 k-mesh, 12×12×12 k-mesh for the density of states): 40 s on 16 vCPUs (Intel Xeon)."]}}